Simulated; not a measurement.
{"formula": "FeRh5Pt6", "space_group": "Immm", "property": "Bader charges", "method": {"name": "r²SCAN, with Bader's analysis of the density", "program": "our DFT code", "known_error": "In our tests on over 100 crystals, our DFT code's and VASP's mean charges of an element differed by 0.01 e in the median, and by about 0.3 e at most, in perchlorates, where our DFT code's match a calculation with all the electrons."}, "notes": ["Sites are numbered by element in the order of the structure's list, and are given only where an element's atoms differ by 0.05 e or more.", "A Bader charge is not an oxidation state: in a salt it's usually smaller, and in an alloy it also counts how the atoms share the space.", "Our own script averages the atoms' charges, and gives any maximum of the density on a bond between two like atoms of a non-metal or metalloid to those atoms.", "Electrons between the atoms, as in an electride, count as an atom's unless the density has a maximum there.", "The values leave out spin–orbit coupling.", "The remaining notes are on the crystal's structure and ground state.", "r²SCAN puts the magnetic metals Cr, Fe and Co too low in energy beside many of their compounds, so one that has been made can seem unstable, most of all where that element is among its competing phases.", "r²SCAN can give a metal moments that are too large, or that the real one lacks, and can choose the wrong order."], "structure": {"cell": {"a": 3.857, "b": 7.766, "c": 11.574}, "sites": [["Fe", "2a", 0, 0, 0], ["Rh", "2d", 0.5, 0, 0.5], ["Rh", "4i", 0, 0, 0.3365], ["Rh", "4j", 0.5, 0, 0.1635], ["Pt", "4h", 0, 0.2543, 0.5], ["Pt", "8l", 0, 0.2467, 0.1666]], "relaxed_in": "r²SCAN", "starting_structure": "a calculated one from the Alexandria database"}, "values": {"mean_charges_e": {"Fe": 0.96, "Rh": 0.15, "Pt": -0.28}, "charges_of_unlike_sites_e": {"Rh1": 0.22, "Rh2": 0.17, "Rh3": 0.09}, "mean_basin_volumes_Å3": {"Fe": 9.5, "Rh": 13.7, "Pt": 15.9}}, "ground_state": {"method": "r²SCAN", "program": "our DFT code", "energy_above_hull_meV_per_atom": 23, "magnetic_order": "antiferromagnetic"}, "run_times": {"this_property": ["Our DFT code, r²SCAN single point with Bader charges (24 atoms, 270 k-points, spin-polarised): 2.4 min on 16 vCPUs (Intel Xeon)."]}}